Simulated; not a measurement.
{"formula": "Ba2CuAu3Bi4", "space_group": "P-4m2", "property": "Bader charges", "method": {"name": "r²SCAN+rVV10, with Bader's analysis of the density", "program": "our DFT code", "known_error": "In our tests on over 100 crystals, our DFT code's and VASP's mean charges of an element differed by 0.01 e in the median, and by about 0.3 e at most, in perchlorates, where our DFT code's match a calculation with all the electrons."}, "notes": ["Sites are numbered by element in the order of the structure's list, and are given only where an element's atoms differ by 0.05 e or more.", "A Bader charge is not an oxidation state: in a salt it's usually smaller, and in an alloy it also counts how the atoms share the space.", "Our own script averages the atoms' charges, and gives any maximum of the density on a bond between two like atoms of a non-metal or metalloid to those atoms.", "Electrons between the atoms, as in an electride, count as an atom's unless the density has a maximum there.", "The values leave out spin–orbit coupling."], "values": {"mean_charges_e": {"Ba": 1.33, "Cu": -0.07, "Au": -0.81, "Bi": -0.04}, "charges_of_unlike_sites_e": {"Au1": -0.73, "Au2": -0.85, "Bi1": 0.1, "Bi2": 0.1, "Bi3": -0.18}, "mean_basin_volumes_Å3": {"Ba": 28.3, "Cu": 18.7, "Au": 27.9, "Bi": 29.8}}, "structure": {"cell": {"a": 4.915, "c": 11.524}, "sites": [["Ba", "2g", 0, 0.5, 0.2365], ["Cu", "1a", 0, 0, 0], ["Au", "1b", 0.5, 0.5, 0], ["Au", "2g", 0, 0.5, 0.6384], ["Bi", "1c", 0.5, 0.5, 0.5], ["Bi", "1d", 0, 0, 0.5], ["Bi", "2g", 0, 0.5, 0.8789]], "relaxed_in": "r²SCAN+rVV10", "starting_structure": "a calculated one from the Alexandria database"}, "ground_state": {"method": "r²SCAN+rVV10", "program": "our DFT code", "energy_above_hull_meV_per_atom": 54, "magnetic_order": "none"}, "run_times": {"this_property": ["Our DFT code, r²SCAN+rVV10 single point with Bader charges (10 atoms, 294 k-points): 47 s on 4 vCPUs (AMD EPYC)."]}}